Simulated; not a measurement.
{"film": "amorphous In–Ga–Zn oxide (In:Ga:Zn = 1:1:2)", "defect": "an added O₂ molecule", "series": "O₂ molecules in amorphous In–Ga–Zn oxide (In:Ga:Zn = 1:1:2), from site to site", "method": "Plane-wave PAW DFT in our DFT code, at the one k-point (¼, ¼, ¼) and at the film's own fixed lattice. r²SCAN found the structures, with the middle of a smooth cutoff at 330 eV in the searches and then at 540 eV. HSE06, DD-PBE0 and HISS are single points at those structures, at 510 eV. DD-PBE0 has 1/ε∞ = 0.28 of exact exchange, by the film's calculated ε∞, and HISS is a double range-separated hybrid. An even number of electrons was relaxed without spin, and then tested for a lower magnetic state in r²SCAN, but not in the hybrids. \"HSE06, relaxed\" is no single point, but has each structure converged again in HSE06. At each charge DFT relaxed starting structures about the site. Where a first round of those gave a form of the wanted sort, with an even number of electrons, a learned potential proposed more. The lowest form of that sort was taken, which needn't be the lowest in the cell. Where hops were searched, it then settled, step by step, into any lower minimum that it reaches with its charge kept, either over less than 0.2 eV or, if that minimum is no hop away, by a way no higher than its lowest hop. The film wasn't annealed about it. The two added O stay bonded: as a molecule at 0, a superoxide at −1 and a peroxide at −2. Unlike other even forms, the molecule was relaxed with spin, as a triplet, and has to keep at least 1.4 of its spin of 2 on its own atoms. Two separate added O may lie lower, and so may the charge −4, as two oxide ions. The first starts lay within about 3.5 Å of the chosen O, and were followed wherever they relaxed to. No dispersion correction was added, which would lower a molecule's energy in the film. Its turning and rattling are treated as harmonic vibrations, which is crude in a wide void. A hop moves the defect by over 1.5 Å, or changes which anions are bonded to each other. It keeps its charge all the way, and in r²SCAN has a barrier back of at least 0.15 eV. Ways on which the charge leaves for a band weren't aimed at, and don't count. A hop may only cross the void that it's in, and leaving that can take several times as much, so the lowest doesn't show how mobile it is. It starts beside its cell's widest void, so the barriers to leaving that are probably higher than those between narrower places. Only the triplet's moves to other voids were aimed at, and at most sites only to those in which the molecule has at least 1.6 of its spin. That shuts out narrow voids, and any where it shares its spin with the film's O. A way counts if it keeps 1.4 at every minimum, though it may have less at a saddle. Splitting, or bonding to the film's O as a singlet, may be easier. A hop's barrier is r²SCAN's highest saddle over the start, with no zero-point energy or correction for images. Where it has several, those within 0.1 eV of that one were tested too, and some lower ones, as where its prefactor is large. Its rate adds the waiting time over any of them that lengthens the wait by a quarter or more in some method. An untested one may still be the slowest. A rate is along that one way, and counts no time in any minimum but the start. A hop's end may fall further. A single hop may be undone, so these aren't the activation energies of diffusion. Climbing-image nudged elastic bands (NEBs) ran towards the likeliest neighbouring minima. A saddle was sought at each hump, and any that converged was relaxed down both sides, until saddles, or NEBs with no hump, joined the two ends, or a few rounds had run. The lowest hops found are given, with each sort of end in turn. Rates are from harmonic transition-state theory with quantum modes and no thermal expansion, times Skodje and Truhlar's tunnelling factor for a parabolic barrier. A prefactor is one saddle's rate divided by exp(−barrier/kT), so it includes the zero-point energy, which the barrier leaves out. Every method's rate has r²SCAN's prefactor, in which any other mode within 15 cm⁻¹ of zero counts as 15. The modes are the whole cell's, at the lower cutoff. Structures and charges are r²SCAN's. A way that was still unjoined after a few rounds of NEBs was dropped, unless those put it under every joined hop, in which case more were run. In, Ga and Zn count as bonded to O, F or N within 2.65, 2.35 and 2.5 Å, and to Cl within 0.35 more. Two anions are bonded within 2.1 Å, or 2.3 with Cl. A metal's count of O leaves out an added O₂. Its bond to O is broken or made if it passes that length by 0.15 Å on both sides.", "film's_making": "The film is modelled by 8 cubic, periodic and stoichiometric cells of 162 atoms, with no surface and no hydrogen of their own. A learned potential cooled each from a melt, at 30 K/ps from 1,900 to 700 K, at no pressure. Most compositions were cooled more slowly, but those like this one then tend to crystallise. r²SCAN relaxed the cells to zero pressure, though a cube keeps a shear stress of about 1 GPa, and aged them: it put a vacancy (neutral, and +2) or a proton at each O, or a hydride beside each metal atom, relaxed, undid that and relaxed again, and kept any form that was over 0.04 eV lower with no O–O or metal–metal bond. A wider search can still find lower ones. A sputtered or ALD film isn't made so, and its structure may differ.", "known_errors": "At 14 sites of seven such defects in two compositions, r²SCAN's search was repeated with about twice the starts and paths. Two, of F and Cl in an O's place, found lower starts and hadn't ended. Of the others' 14 lowest barriers, eight stayed within 0.05 eV, and six fell, by 3 to 23%, so a lower hop is often missed. Converged again in cells four times as large, in r²SCAN at the lower cutoff, 13 barriers moved by 0.06 eV (root mean square; 4% of their mean), and one of them by about 20%. Another, which moves 26 atoms, didn't converge there. At the same structures, 94 r²SCAN barriers, none of them O₂'s, differed in VASP by 0.05 eV (root mean square; 4% of their mean), and the oxide ion's by 9%. Against the RPA at the same structures, 131 barriers of F, Cl, N₂ and the oxide ion differed by 8% in r²SCAN, 4% in HSE06, 5% in DD-PBE0 and 14% in HISS (root mean squares, over their mean of 1.3 eV). These defects' prefactors weren't tested, and nor was the harmonic approximation.", "lab_check": "We know of no measured barrier or rate that is surely this defect's, so these values are unchecked.", "cell": {"atoms": "In18 Ga18 Zn36 O90", "side_Å": 12.73, "film's_density_g/cm³": 5.67}, "site": "cell 4, site 75, an O that was chosen beside its cell's widest void, though its defect then led to a lower form of the cell", "charges": [{"charge": "0", "start": {"it_is": "a triplet O₂ molecule", "bonds": ["O–O at 1.209 Å"], "its_anions": [{"atom": "O", "its_metals_(and_how_many_O_each_has)": "none", "Bader_charge_e": -0.06, "spin": 0.92}, {"atom": "O", "its_metals_(and_how_many_O_each_has)": "none", "Bader_charge_e": -0.06, "spin": 0.88}]}, "search": "24 relaxations at neighbouring places, 12 NEBs and 11 saddles, some of which may be the same", "hops": [{"hop": "O₂ moves to another place", "its_move_Å": 3.19, "saddles_on_the_way": 4, "film's_change": {"furthest_move": "O by 3.66 Å", "move_over_0.5_Å": "5 O and 2 Zn", "bonds_broken": "1 In–O and 1 Zn–O", "bonds_made": "1 Ga–O and 2 Zn–O"}, "saddle": {"its_unstable_mode_moves_most": "O", "bonds": ["O–O at 1.218 Å"], "its_anions": [{"atom": "O", "its_metals_(and_how_many_O_each_has)": "Zn at 2.22 Å (4 O)", "Bader_charge_e": -0.16, "spin": 0.78}, {"atom": "O", "its_metals_(and_how_many_O_each_has)": "none", "Bader_charge_e": 0.02, "spin": 0.99}], "moving_O's_metals": "Zn at 2.22 Å (4 O)", "atoms_within_3.5_Å_of_the_moving_O_xyz": "O 0.00 0.00 0.00; O -0.68 -0.99 0.20; Zn 0.15 0.58 -2.14; O -1.58 0.40 1.80; O 0.19 -1.37 -2.07; O 1.39 1.70 1.30; Ga 1.29 -2.40 -0.99; In 0.04 1.03 2.87; O 1.28 -2.65 0.82; Ga -2.92 1.01 0.75; Zn 2.21 -1.58 2.04; O -0.63 2.58 -2.14; O -3.20 0.60 -1.05; O 2.16 0.97 -2.55"}, "end": {"it_is": "a triplet O₂ molecule", "bonds": ["O–O at 1.225 Å"], "its_anions": [{"atom": "O", "its_metals_(and_how_many_O_each_has)": "Zn at 2.10 Å (4 O)", "Bader_charge_e": -0.11, "spin": 0.84}, {"atom": "O", "its_metals_(and_how_many_O_each_has)": "none", "Bader_charge_e": -0.13, "spin": 0.78}]}, "end_over_the_start_eV": {"r²SCAN": 0.61, "HSE06": 0.73, "DD-PBE0": 0.74, "HISS": 0.79, "HSE06, relaxed": 0.69}, "barrier_eV": {"r²SCAN": 1.26, "HSE06": 1.26, "DD-PBE0": 1.27, "HISS": 1.34}, "barrier's_range_across_methods": {"eV": 0.08, "percent_of_their_mean": 6}, "notes": ["At the saddle, relaxing in HSE06 led to another structure, with a move of 1.1 Å, so that has no value.", "It has no rates, as the start or the saddle has another imaginary mode, or the saddle none."]}], "barriers_of_the_other_hops_that_were_found,_in_r²SCAN_at_the_lower_cutoff_eV": [3.02], "notes": ["r²SCAN's search found a way at about 1.06 eV on which its charge or spin doesn't stay in place, and which isn't counted.", "While its hops were searched, it settled 0.12 eV under the first search's lowest form, in r²SCAN, and they start from there.", "In r²SCAN, HSE06, DD-PBE0, HISS and relaxed HSE06, another charge's lowest form lies under the top of every hop that was found, so it may sooner change its charge in a film that has free electrons. Doing so in place may take more."]}], "note_on_the_runs": "A run of rough relaxations has up to four, with the time of all and the steps of the longest.", "run_times": ["rough r²SCAN relaxations of a search, in our DFT code, 6 runs (164 atoms): 747 to 4,269 s each on 8 vCPUs (AMD EPYC, Intel Xeon).", "rough r²SCAN bands, with their saddles and descents, in our DFT code, 12 runs (164 atoms): 675 to 6,933 s each on 8 vCPUs (AMD EPYC, Intel Xeon).", "r²SCAN saddle search and single point, in our DFT code (164 atoms): 401 s on 16 vCPUs (AMD EPYC).", "single points in HSE06, DD-PBE0, HISS, with the search for lower states, in our DFT code, 2 runs (164 atoms): 283 to 321 s each on one H100.", "HSE06 saddle search and single point, in our DFT code (164 atoms): 192 s on one H100.", "r²SCAN relaxation and single point, in our DFT code (164 atoms): 292 s on 16 vCPUs (AMD EPYC).", "HSE06 relaxation and single point, in our DFT code (164 atoms): 110 s on one H100.", "the whole cell's rough r²SCAN force constants, by finite differences, in our DFT code, 2 runs (164 atoms): 312 to 318 s each on one H100."]}